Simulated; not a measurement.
{"formula": "FeNiSi", "space_group": "P-62m", "property": "band gap", "method": {"name": "HSE06, without phonons or spin–orbit coupling", "program": "dft", "known_error": "In our tests HSE06 closed several narrow gaps, of up to 0.3 eV, and an optical one of 0.75 eV. A zero can also be false where the real crystal has a lower symmetry."}, "notes": ["The remaining notes are on the crystal's structure and ground state.", "r²SCAN puts the magnetic metals Cr, Fe and Co too low in energy beside many of their compounds, so one that has been made can seem unstable, most of all where that element is among its competing phases.", "r²SCAN can give a metal moments that are too large, or that the real one lacks, and can choose the wrong order."], "values": {"band_gap_eV": 0.0}, "structure": {"cell": {"a": 5.886, "c": 3.461}, "sites": [["Fe", "3f", 0.4098, 0, 0], ["Ni", "3g", 0.7491, 0, 0.5], ["Si", "1a", 0, 0, 0], ["Si", "2d", "1/3", "2/3", 0.5]], "relaxed_in": "r²SCAN", "starting_structure": "a calculated one from the Open Quantum Materials Database"}, "ground_state": {"method": "r²SCAN", "program": "dft", "energy_above_hull_meV_per_atom": 35, "band_gap_eV": 0.0, "magnetic_order": "antiferromagnetic"}, "run_times": {"this_property": ["HSE06 single point with band energies (18 atoms, 100 k-points, bands at 9 k-points, spin-polarised): 3.4 min on 16 vCPUs (Intel Xeon).", "HSE06 single point (18 atoms, 100 k-points, spin-polarised): 2.6 min on 16 vCPUs (Intel Xeon).", "Together these used 96 vCPU-minutes."]}}